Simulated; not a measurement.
{"formula": "CaZn5Al2", "space_group": "Immm", "property": "electric field gradients and quadrupole couplings", "method": {"name": "r²SCAN", "program": "dft", "known_error": "In our tests on 74 crystals, 83 quadrupole couplings of various elements lay typically 10% from the measured ones, and within 25% four times in five, though small ones can be far off."}, "notes": ["The gradients are for atoms at rest. Vzz is the tensor's principal value of largest size. A coupling is the size of eQVzz/h, for the isotope's tabulated quadrupole moment Q (Stone, IAEA, INDC(NDS)-0833, 2021). A site's number counts its element's sites in the structure's order."], "caution": "Some of these results are doubtful; see the notes after them.", "structure": {"cell": {"a": 4.026, "b": 7.004, "c": 10.075}, "sites": [["Ca", "2a", 0, 0, 0], ["Zn", "2d", 0.5, 0, 0.5], ["Zn", "8l", 0, 0.1841, 0.3695], ["Al", "4j", 0.5, 0, 0.2514]], "relaxed_in": "r²SCAN", "starting_structure": "a calculated one from the Alexandria database"}, "values": {"sites": {"Ca": {"Vzz_1e21_V_per_m2": 0.98, "asymmetry": 0.89, "isotope": "43Ca", "quadrupole_coupling_size_MHz": 0.971, "highest_NQR_line_MHz": 0.19}, "Zn1": {"Vzz_1e21_V_per_m2": -3.34, "asymmetry": 0.59, "isotope": "67Zn", "quadrupole_coupling_size_MHz": 9.84, "highest_NQR_line_MHz": 2.78}, "Zn2": {"Vzz_1e21_V_per_m2": -3.01, "asymmetry": 0.0, "isotope": "67Zn", "quadrupole_coupling_size_MHz": 8.89, "highest_NQR_line_MHz": 2.67}, "Al": {"Vzz_1e21_V_per_m2": -1.11, "asymmetry": 0.69, "Vzz_axis": "along c (towards a neighbouring Zn)", "isotope": "27Al", "quadrupole_coupling_size_MHz": 3.94, "highest_NQR_line_MHz": 1.1}}}, "ground_state": {"method": "r²SCAN", "program": "dft", "energy_above_hull_meV_per_atom": 79, "magnetic_order": "none"}, "notes_on_the_results": {"notes": ["By Löwdin's projections, Al's p orbital along the axis of Vzz holds 1.13 electrons, and the two across it 1.07 each on average. These counts move charge from anions to cations, so they compare only between sites with like neighbours, and to about 0.03 electron. In our tests an imbalance of under 0.2 electron followed the gradient poorly.", "At Ca, Zn1 and Zn2, a coarser mesh of k-points may change the gradient by up to a quarter, or by 0.04 × 10²¹ V/m² where it is small.", "Where the asymmetry is near 1, Vzz's sign and axis say little."]}, "run_times": {"this_property": ["r²SCAN single point with electric field gradients, 2 runs (8 atoms): 10 s (1,536 k-points) and 14 s (2,880 k-points) on 16 vCPUs (AMD EPYC).", "r²SCAN single point (8 atoms, 640 k-points): 19 s on 4 vCPUs (AMD EPYC).", "Together these used 7.7 vCPU-minutes."]}}